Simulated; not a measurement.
{"material": "amorphous SiO₂ on InP", "family": "amorphous insulators on silicon, germanium and other cubic channels", "design": {"channel": "InP", "host": "Si", "guest": null, "share": 0.4, "nitrogen": 0}, "what": "one periodic stack of amorphous SiO₂ and InP(001), with two interfaces", "formula": "In48O118P40Si53", "method": "A stack is periodic, with two abrupt interfaces on InP(001), and has no native oxide, interlayer, hydrogen or fixed charge. Both of the channel's faces end in In. The insulator has just enough extra anions to take the electrons of the faces' cut bonds. The insulator was melted and quenched between the faces by the learned potential PET-MAD, with every mass set to 25 u, under restraints that keep the channel whole, its back bonds free of anions, the anions apart and the film unpolarised. Then r²SCAN relaxed it for up to about eight steps at one k-point, with the channel's inner planes held, and lined up the two sides by the potentials at their atoms. The insulator's edges are medians over 6 cells of the glass alone, which PET-MAD quenched and r²SCAN relaxed. They are from PBE0 with 1/ε∞ of exact exchange, in one snapshot of PET-MAD's zero-point and 300 K vibrations. The channel's edges are HSE06's at r²SCAN's lattice, with the valence edge raised as spin–orbit coupling raises r²SCAN's. The code is our DFT code, but for the channel's lattice and spin–orbit shift and the glass's ε∞, which are VASP's.", "check_against_measurements": {"summary": "This method failed its check, against internal photoemission from one group on 12 channels and photoemission from seven groups on silicon. Between channels, a change in the insulator's conduction edge over the channel's valence edge was 0.68 eV off (root mean square), where 0.5 was allowed and predicting no change gives 0.70. A change of insulator was 0.69 eV off for electrons, against 0.64, and 0.87 for holes, against 0.92. Without silica, both were about twice as far off as predicting no change. Against internal photoemission, the conduction edges of insulators other than silica lay 0.5 eV too low on silicon, on average, and 0.5 eV too high on germanium. Barriers for holes were 0.7 eV too high on average, and Al₂O₃'s and HfO₂'s on silicon 0.9 to 2.3 eV too high. Nine of the alloy channels weren't compared, SiGe among them. The channel's gap, which the barrier for electrons subtracts, is unchecked, as are the density, the permittivity and the bonds.", "properties": {}}, "caveats": ["The potential feels no long-range field, and it sets where the ions near the interface end up, and so the interface's dipole. Melting eight pairs again in r²SCAN moved their mean barriers by up to 0.7 eV, and the standard errors leave that out.", "A stack has a gap if r²SCAN gives it over 0.3 eV at its one k-point. The others are averaged in, and the mean is unsound if they are the majority.", "By our own rule, a cell is partly crystallised if its cations' strongest Bragg peak is over half a perfect crystal's. Glassy ones have 0.15 to 0.4 of it, and some lie between.", "The hybrid's gaps of these glasses can miss those of real films by about 2 eV either way. Silica's is 9.9 eV against a measured 8.9 (Afanas'ev and Stesmans, 2000)."], "this_stack": {"electron_barrier_ev": 4.295, "hole_barrier_ev": 4.206, "r2scan_gap_at_one_k_point_ev": 1.288}, "mean_of_all_stacks": {"electron_barrier_ev": 4.368, "hole_barrier_ev": 4.132, "percent_with_a_gap": 70.0}, "partly_crystallised": false, "strongest_bragg_peak_of_the_cations": 0.147, "mean_atom_of_the_channel_faces": {"bonds_to_insulator_anions": 2.625, "bonds_to_insulator_cations": 0.312, "bonds_along_the_face": 0.0, "share_with_under_four_bonds": 0.0}, "largest_force_left_ev_angstrom": 0.101, "quench_ps": 13.8, "structure_from_learned_potential": {"lattice_angstrom": [[11.81, 0.0, 0.0], [0.0, 11.81, 0.0], [0.0, 0.0, 32.747]], "sites_fractional": [["In", 0.9794, 0.0091, 0.4567], ["In", 0.2656, 0.2652, 0.4442], ["In", 0.9593, 0.5059, 0.4773], ["In", 0.245, 0.7577, 0.445], ["In", 0.412, 0.0186, 0.4691], ["In", 0.7419, 0.2969, 0.4466], ["In", 0.5263, 0.5262, 0.46], ["In", 0.765, 0.7616, 0.4387], ["P", 0.1095, 0.3877, 0.4156], ["P", 0.3785, 0.1221, 0.4024], ["P", 0.1125, 0.8915, 0.4064], ["P", 0.3794, 0.6279, 0.4088], ["P", 0.615, 0.4023, 0.3994], ["P", 0.8598, 0.1378, 0.4104], ["P", 0.6133, 0.8878, 0.4097], ["P", 0.8916, 0.6172, 0.4048], ["In", 0.0007, 0.2551, 0.3648], ["In", 0.2478, 0.0002, 0.3597], ["In", 0.0035, 0.7527, 0.3602], ["In", 0.246, 0.4999, 0.3649], ["In", 0.5055, 0.2537, 0.3599], ["In", 0.7426, 0.9994, 0.3631], ["In", 0.5053, 0.7555, 0.3625], ["In", 0.7594, 0.5092, 0.3582], ["P", 0.125, 0.125, 0.3156], ["P", 0.375, 0.375, 0.3156], ["P", 0.125, 0.625, 0.3156], ["P", 0.375, 0.875, 0.3156], ["P", 0.625, 0.125, 0.3156], ["P", 0.875, 0.375, 0.3156], ["P", 0.625, 0.625, 0.3156], ["P", 0.875, 0.875, 0.3156], ["In", 0.0, 0.0, 0.2705], ["In", 0.25, 0.25, 0.2705], ["In", 0.0, 0.5, 0.2705], ["In", 0.25, 0.75, 0.2705], ["In", 0.5, 0.0, 0.2705], ["In", 0.75, 0.25, 0.2705], ["In", 0.5, 0.5, 0.2705], ["In", 0.75, 0.75, 0.2705], ["P", 0.125, 0.375, 0.2254], ["P", 0.375, 0.125, 0.2254], ["P", 0.125, 0.875, 0.2254], ["P", 0.375, 0.625, 0.2254], ["P", 0.625, 0.375, 0.2254], ["P", 0.875, 0.125, 0.2254], ["P", 0.625, 0.875, 0.2254], ["P", 0.875, 0.625, 0.2254], ["In", 0.0, 0.25, 0.1803], ["In", 0.25, 0.0, 0.1803], ["In", 0.0, 0.75, 0.1803], ["In", 0.25, 0.5, 0.1803], ["In", 0.5, 0.25, 0.1803], ["In", 0.75, 0.0, 0.1803], ["In", 0.5, 0.75, 0.1803], ["In", 0.75, 0.5, 0.1803], ["P", 0.125, 0.125, 0.1352], ["P", 0.375, 0.375, 0.1352], ["P", 0.125, 0.625, 0.1352], ["P", 0.375, 0.875, 0.1352], ["P", 0.625, 0.125, 0.1352], ["P", 0.875, 0.375, 0.1352], ["P", 0.625, 0.625, 0.1352], ["P", 0.875, 0.875, 0.1352], ["In", 0.9997, 0.9983, 0.0916], ["In", 0.2576, 0.2432, 0.0919], ["In", 0.0113, 0.4933, 0.0921], ["In", 0.2631, 0.7336, 0.094], ["In", 0.5106, 0.9948, 0.0914], ["In", 0.7552, 0.2402, 0.0897], ["In", 0.5156, 0.4803, 0.0929], ["In", 0.7564, 0.749, 0.0919], ["P", 0.1447, 0.3749, 0.047], ["P", 0.3812, 0.1148, 0.0471], ["P", 0.1282, 0.8583, 0.0574], ["P", 0.386, 0.6018, 0.0513], ["P", 0.6173, 0.3465, 0.0445], ["P", 0.8733, 0.1086, 0.0432], ["P", 0.6523, 0.8868, 0.0452], ["P", 0.8821, 0.619, 0.0494], ["In", 0.9988, 0.2547, 0.0136], ["In", 0.2631, 0.967, 0.0145], ["In", 0.0203, 0.7331, 0.0095], ["In", 0.2885, 0.4738, 0.9995], ["In", 0.4972, 0.2025, 0.9907], ["In", 0.7794, 0.9764, 0.9852], ["In", 0.5189, 0.7412, 0.023], ["In", 0.747, 0.4893, 0.0153], ["O", 0.4012, 0.724, 0.7769], ["O", 0.3684, 0.2712, 0.8263], ["O", 0.3949, 0.8233, 0.8541], ["Si", 0.2234, 0.3225, 0.5728], ["Si", 0.4417, 0.7572, 0.7306], ["O", 0.1906, 0.1923, 0.5605], ["O", 0.8235, 0.9283, 0.8519], ["Si", 0.0817, 0.9824, 0.7052], ["O", 0.9169, 0.6374, 0.8887], ["O", 0.7857, 0.064, 0.7074], ["Si", 0.0314, 0.2349, 0.6899], ["Si", 0.1411, 0.0785, 0.7884], ["Si", 0.3876, 0.811, 0.9474], ["O", 0.4652, 0.1913, 0.757], ["Si", 0.9039, 0.2175, 0.6136], ["Si", 0.5416, 0.9508, 0.6339], ["O", 0.2829, 0.7408, 0.9295], ["O", 0.632, 0.6266, 0.679], ["Si", 0.1106, 0.0511, 0.8792], ["O", 0.0544, 0.121, 0.4969], ["O", 0.4047, 0.9325, 0.9287], ["Si", 0.8906, 0.8324, 0.6689], ["O", 0.3993, 0.1483, 0.9425], ["O", 0.7421, 0.5439, 0.8511], ["Si", 0.8146, 0.8897, 0.5291], ["O", 0.2875, 0.5307, 0.9373], ["O", 0.707, 0.6736, 0.9159], ["O", 0.9831, 0.2762, 0.6478], ["O", 0.3633, 0.8616, 0.7167], ["O", 0.6565, 0.1218, 0.9704], ["O", 0.6541, 0.6551, 0.4779], ["O", 0.5975, 0.2925, 0.9289], ["O", 0.4647, 0.3138, 0.5458], ["O", 0.9075, 0.3379, 0.8002], ["Si", 0.8441, 0.8566, 0.8094], ["Si", 0.3956, 0.4006, 0.5157], ["Si", 0.7773, 0.0537, 0.7565], ["Si", 0.0309, 0.6018, 0.8648], ["Si", 0.3927, 0.3993, 0.8399], ["O", 0.7719, 0.7392, 0.8143], ["O", 0.1639, 0.948, 0.9658], ["O", 0.6929, 0.1009, 0.8884], ["Si", 0.3688, 0.0558, 0.9093], ["O", 0.2799, 0.1357, 0.4904], ["Si", 0.9625, 0.4617, 0.7951], ["O", 0.5455, 0.9423, 0.585], ["O", 0.0339, 0.9558, 0.9026], ["O", 0.794, 0.4777, 0.9262], ["Si", 0.6014, 0.0228, 0.5497], ["O", 0.0727, 0.7527, 0.9418], ["O", 0.5206, 0.4767, 0.7255], ["O", 0.9592, 0.0988, 0.5974], ["O", 0.6837, 0.3429, 0.5653], ["O", 0.116, 0.6748, 0.6165], ["Si", 0.9939, 0.4265, 0.5782], ["Si", 0.0109, 0.6172, 0.6404], ["Si", 0.7189, 0.9627, 0.8828], ["O", 0.8332, 0.3773, 0.4958], ["O", 0.7756, 0.8065, 0.6948], ["O", 0.6392, 0.2237, 0.7026], ["O", 0.3163, 0.3382, 0.6088], ["O", 0.2741, 0.1068, 0.7847], ["Si", 0.4792, 0.9364, 0.8458], ["Si", 0.1758, 0.7961, 0.6087], ["O", 0.1543, 0.2876, 0.6974], ["O", 0.8717, 0.5603, 0.7865], ["O", 0.9962, 0.876, 0.6979], ["O", 0.01, 0.4857, 0.5352], ["O", 0.0976, 0.9909, 0.7544], ["O", 0.93, 0.9044, 0.5556], ["O", 0.9454, 0.274, 0.7261], ["O", 0.0889, 0.213, 0.9632], ["O", 0.6068, 0.9101, 0.8603], ["Si", 0.6021, 0.6374, 0.9444], ["Si", 0.5662, 0.4608, 0.7712], ["O", 0.4658, 0.4925, 0.6465], ["O", 0.3955, 0.3596, 0.4683], ["Si", 0.2604, 0.3627, 0.712], ["O", 0.917, 0.7139, 0.6472], ["O", 0.4442, 0.5273, 0.5156], ["O", 0.1162, 0.6771, 0.7571], ["O", 0.4412, 0.0543, 0.8672], ["O", 0.3748, 0.8315, 0.9969], ["O", 0.4192, 0.6541, 0.6996], ["O", 0.1546, 0.6131, 0.9885], ["Si", 0.1132, 0.5609, 0.7288], ["O", 0.9458, 0.8887, 0.9781], ["O", 0.439, 0.9365, 0.7976], ["Si", 0.4191, 0.3631, 0.6394], ["Si", 0.5669, 0.2762, 0.575], ["O", 0.1447, 0.7699, 0.4967], ["Si", 0.3537, 0.8254, 0.8053], ["O", 0.7413, 0.9181, 0.9285], ["Si", 0.6474, 0.7627, 0.6877], ["O", 0.4292, 0.3704, 0.9716], ["O", 0.1109, 0.0211, 0.8318], ["O", 0.8703, 0.6539, 0.4924], ["O", 0.0263, 0.0985, 0.69], ["Si", 0.5973, 0.2182, 0.7497], ["O", 0.437, 0.3835, 0.8866], ["O", 0.3689, 0.3314, 0.6844], ["O", 0.1833, 0.9785, 0.5358], ["O", 0.642, 0.6258, 0.992], ["O", 0.5761, 0.7874, 0.7299], ["O", 0.5958, 0.1457, 0.5704], ["O", 0.4139, 0.9766, 0.6505], ["O", 0.3341, 0.8693, 0.4905], ["O", 0.7319, 0.5409, 0.5424], ["Si", 0.0991, 0.763, 0.7957], ["Si", 0.6863, 0.1852, 0.9269], ["O", 0.2309, 0.4977, 0.7163], ["O", 0.528, 0.2939, 0.6227], ["O", 0.9578, 0.5146, 0.6149], ["O", 0.8506, 0.8966, 0.4807], ["O", 0.5045, 0.7343, 0.9468], ["O", 0.6212, 0.0476, 0.6533], ["O", 0.6266, 0.3373, 0.7734], ["O", 0.8772, 0.3788, 0.989], ["O", 0.7853, 0.1918, 0.6382], ["Si", 0.0825, 0.2692, 0.919], ["O", 0.2817, 0.4795, 0.8518], ["Si", 0.3497, 0.2195, 0.7804], ["O", 0.4721, 0.4649, 0.8081], ["O", 0.7347, 0.9921, 0.5444], ["O", 0.0547, 0.4686, 0.7596], ["Si", 0.2259, 0.8526, 0.5227], ["O", 0.0451, 0.5809, 0.6873], ["O", 0.7876, 0.9255, 0.7723], ["O", 0.1155, 0.3801, 0.5932], ["O", 0.0542, 0.1756, 0.885], ["O", 0.9767, 0.8276, 0.7986], ["O", 0.2364, 0.0583, 0.8975], ["O", 0.2879, 0.3237, 0.7583], ["O", 0.905, 0.3173, 0.5795], ["Si", 0.7092, 0.1338, 0.6734], ["Si", 0.054, 0.8943, 0.9459], ["Si", 0.5116, 0.5601, 0.6856], ["O", 0.0784, 0.2005, 0.7861], ["Si", 0.7912, 0.5841, 0.8941], ["O", 0.9874, 0.3702, 0.9183], ["O", 0.8772, 0.1207, 0.7805], ["O", 0.6618, 0.1139, 0.7721], ["Si", 0.7209, 0.4121, 0.5248], ["Si", 0.9637, 0.9611, 0.5987], ["O", 0.5548, 0.5166, 0.9304], ["O", 0.6492, 0.5668, 0.7805], ["Si", 0.9506, 0.2322, 0.7727], ["O", 0.2664, 0.8072, 0.6456], ["Si", 0.2321, 0.4685, 0.8973], ["O", 0.7463, 0.7727, 0.5397], ["O", 0.0173, 0.4859, 0.8403], ["Si", 0.1811, 0.6563, 0.9419], ["O", 0.6268, 0.3878, 0.4898], ["O", 0.5849, 0.8299, 0.6514], ["O", 0.196, 0.3422, 0.9081], ["O", 0.2652, 0.3892, 0.5325], ["Si", 0.7559, 0.6061, 0.8065], ["O", 0.1256, 0.5704, 0.902], ["O", 0.8092, 0.2463, 0.9295], ["O", 0.2484, 0.7957, 0.5671], ["O", 0.084, 0.9015, 0.6119], ["Si", 0.173, 0.1091, 0.5209], ["Si", 0.5009, 0.3915, 0.9291], ["O", 0.2171, 0.834, 0.8006], ["Si", 0.7489, 0.6529, 0.5148], ["O", 0.8718, 0.9278, 0.6343], ["Si", 0.3146, 0.9079, 0.6734], ["Si", 0.8655, 0.3668, 0.9394], ["O", 0.5421, 0.0184, 0.5067], ["O", 0.2067, 0.9837, 0.6858], ["O", 0.0952, 0.6954, 0.8396]]}, "structure_after_r2scan": {"lattice_angstrom": [[11.81, 0.0, 0.0], [0.0, 11.81, 0.0], [0.0, 0.0, 32.747]], "sites_fractional": [["In", 0.9685, 0.0105, 0.4554], ["In", 0.2539, 0.2643, 0.4411], ["In", 0.9435, 0.5129, 0.4743], ["In", 0.2373, 0.7582, 0.4438], ["In", 0.3957, 0.0221, 0.468], ["In", 0.7306, 0.2961, 0.4436], ["In", 0.513, 0.5239, 0.457], ["In", 0.7602, 0.7591, 0.4357], ["P", 0.1021, 0.3896, 0.4138], ["P", 0.373, 0.1234, 0.401], ["P", 0.1074, 0.895, 0.406], ["P", 0.372, 0.6298, 0.4075], ["P", 0.6087, 0.4051, 0.3962], ["P", 0.8533, 0.1393, 0.4085], ["P", 0.6097, 0.8891, 0.4093], ["P", 0.8906, 0.6164, 0.4029], ["In", 0.9987, 0.2537, 0.3642], ["In", 0.2456, 0.9982, 0.3591], ["In", 0.0043, 0.7537, 0.3598], ["In", 0.2432, 0.4973, 0.3646], ["In", 0.5034, 0.2513, 0.3593], ["In", 0.7407, 0.9971, 0.3627], ["In", 0.504, 0.7555, 0.3626], ["In", 0.7582, 0.5074, 0.3573], ["P", 0.125, 0.125, 0.3156], ["P", 0.375, 0.375, 0.3156], ["P", 0.125, 0.625, 0.3156], ["P", 0.375, 0.875, 0.3156], ["P", 0.625, 0.125, 0.3156], ["P", 0.875, 0.375, 0.3156], ["P", 0.625, 0.625, 0.3156], ["P", 0.875, 0.875, 0.3156], ["In", 0.0, 0.0, 0.2705], ["In", 0.25, 0.25, 0.2705], ["In", 0.0, 0.5, 0.2705], ["In", 0.25, 0.75, 0.2705], ["In", 0.5, 0.0, 0.2705], ["In", 0.75, 0.25, 0.2705], ["In", 0.5, 0.5, 0.2705], ["In", 0.75, 0.75, 0.2705], ["P", 0.125, 0.375, 0.2254], ["P", 0.375, 0.125, 0.2254], ["P", 0.125, 0.875, 0.2254], ["P", 0.375, 0.625, 0.2254], ["P", 0.625, 0.375, 0.2254], ["P", 0.875, 0.125, 0.2254], ["P", 0.625, 0.875, 0.2254], ["P", 0.875, 0.625, 0.2254], ["In", 0.0, 0.25, 0.1803], ["In", 0.25, 0.0, 0.1803], ["In", 0.0, 0.75, 0.1803], ["In", 0.25, 0.5, 0.1803], ["In", 0.5, 0.25, 0.1803], ["In", 0.75, 0.0, 0.1803], ["In", 0.5, 0.75, 0.1803], ["In", 0.75, 0.5, 0.1803], ["P", 0.125, 0.125, 0.1352], ["P", 0.375, 0.375, 0.1352], ["P", 0.125, 0.625, 0.1352], ["P", 0.375, 0.875, 0.1352], ["P", 0.625, 0.125, 0.1352], ["P", 0.875, 0.375, 0.1352], ["P", 0.625, 0.625, 0.1352], ["P", 0.875, 0.875, 0.1352], ["In", 0.996, 0.0019, 0.0907], ["In", 0.2546, 0.2466, 0.0906], ["In", 0.0078, 0.497, 0.0907], ["In", 0.2592, 0.7374, 0.0932], ["In", 0.5072, 0.9982, 0.0899], ["In", 0.752, 0.2428, 0.0884], ["In", 0.5118, 0.4833, 0.0916], ["In", 0.7531, 0.7523, 0.0909], ["P", 0.1419, 0.3794, 0.0439], ["P", 0.3766, 0.1173, 0.0439], ["P", 0.1219, 0.8593, 0.0551], ["P", 0.3815, 0.6056, 0.0489], ["P", 0.6128, 0.3483, 0.0421], ["P", 0.8691, 0.1109, 0.0402], ["P", 0.6487, 0.889, 0.042], ["P", 0.8774, 0.6223, 0.0463], ["In", 0.9934, 0.2599, 0.0104], ["In", 0.256, 0.9682, 0.0118], ["In", 0.0127, 0.7399, 0.0053], ["In", 0.2818, 0.4846, 0.9954], ["In", 0.4899, 0.2105, 0.987], ["In", 0.77, 0.9826, 0.9809], ["In", 0.5138, 0.744, 0.0191], ["In", 0.7404, 0.4929, 0.0122], ["O", 0.3874, 0.7307, 0.7735], ["O", 0.3526, 0.2774, 0.8208], ["O", 0.384, 0.8307, 0.8503], ["Si", 0.2083, 0.3256, 0.569], ["Si", 0.4259, 0.7638, 0.7273], ["O", 0.1777, 0.1933, 0.5587], ["O", 0.8123, 0.9336, 0.8463], ["Si", 0.0663, 0.9879, 0.7014], ["O", 0.9084, 0.6418, 0.8837], ["O", 0.7686, 0.066, 0.7014], ["Si", 0.0139, 0.2421, 0.6856], ["Si", 0.1258, 0.0824, 0.7841], ["Si", 0.3822, 0.8185, 0.9432], ["O", 0.4463, 0.2009, 0.7505], ["Si", 0.8856, 0.2164, 0.6086], ["Si", 0.5242, 0.9476, 0.6289], ["O", 0.2765, 0.7514, 0.9244], ["O", 0.617, 0.6295, 0.6767], ["Si", 0.1031, 0.0611, 0.8755], ["O", 0.0387, 0.126, 0.495], ["O", 0.3998, 0.9406, 0.9245], ["Si", 0.8739, 0.8354, 0.6652], ["O", 0.3944, 0.1583, 0.9374], ["O", 0.7324, 0.5501, 0.847], ["Si", 0.7981, 0.8917, 0.5252], ["O", 0.2838, 0.5411, 0.9328], ["O", 0.6998, 0.6803, 0.9115], ["O", 0.9636, 0.2752, 0.6428], ["O", 0.3464, 0.8671, 0.713], ["O", 0.6479, 0.13, 0.9644], ["O", 0.6397, 0.6533, 0.4727], ["O", 0.5926, 0.3012, 0.9202], ["O", 0.4502, 0.3071, 0.5406], ["O", 0.8954, 0.3455, 0.7957], ["Si", 0.8313, 0.8612, 0.8042], ["Si", 0.3815, 0.3978, 0.5119], ["Si", 0.7596, 0.0575, 0.7508], ["Si", 0.0234, 0.6057, 0.8609], ["Si", 0.3811, 0.4033, 0.8361], ["O", 0.7572, 0.7448, 0.8077], ["O", 0.1583, 0.9548, 0.9619], ["O", 0.6856, 0.108, 0.8825], ["Si", 0.3622, 0.0635, 0.9055], ["O", 0.2618, 0.1361, 0.4873], ["Si", 0.9539, 0.4677, 0.7919], ["O", 0.531, 0.9414, 0.5799], ["O", 0.0249, 0.9693, 0.8997], ["O", 0.7855, 0.4827, 0.9219], ["Si", 0.5882, 0.0264, 0.5465], ["O", 0.0658, 0.7625, 0.9354], ["O", 0.5026, 0.4807, 0.7228], ["O", 0.942, 0.0981, 0.5921], ["O", 0.6677, 0.3444, 0.5613], ["O", 0.0948, 0.6738, 0.6109], ["Si", 0.9759, 0.4278, 0.5749], ["Si", 0.9921, 0.6179, 0.6368], ["Si", 0.7094, 0.9697, 0.8779], ["O", 0.8187, 0.3825, 0.4917], ["O", 0.7595, 0.8098, 0.691], ["O", 0.6199, 0.2251, 0.6962], ["O", 0.3034, 0.3515, 0.6034], ["O", 0.2582, 0.112, 0.779], ["Si", 0.4685, 0.9436, 0.8417], ["Si", 0.1566, 0.7952, 0.6062], ["O", 0.1355, 0.3004, 0.69], ["O", 0.8649, 0.5682, 0.7833], ["O", 0.9801, 0.8825, 0.6929], ["O", 0.9898, 0.4911, 0.5325], ["O", 0.0843, 0.9918, 0.7505], ["O", 0.9136, 0.9018, 0.5517], ["O", 0.9284, 0.2845, 0.7212], ["O", 0.0765, 0.2189, 0.9581], ["O", 0.5971, 0.917, 0.8551], ["Si", 0.593, 0.6414, 0.939], ["Si", 0.5566, 0.462, 0.7672], ["O", 0.4511, 0.4989, 0.6434], ["O", 0.3843, 0.3607, 0.4638], ["Si", 0.2427, 0.3696, 0.7071], ["O", 0.9001, 0.7166, 0.6435], ["O", 0.4298, 0.5243, 0.5128], ["O", 0.1042, 0.6865, 0.7509], ["O", 0.4325, 0.0623, 0.8627], ["O", 0.37, 0.8357, 0.9925], ["O", 0.4046, 0.6609, 0.696], ["O", 0.1478, 0.6231, 0.9832], ["Si", 0.1003, 0.5674, 0.7246], ["O", 0.9381, 0.8945, 0.9736], ["O", 0.4259, 0.9434, 0.7936], ["Si", 0.4035, 0.3707, 0.6355], ["Si", 0.5515, 0.2773, 0.5716], ["O", 0.1339, 0.7689, 0.4947], ["Si", 0.341, 0.8327, 0.8021], ["O", 0.7339, 0.9257, 0.9234], ["Si", 0.6316, 0.7659, 0.6842], ["O", 0.4279, 0.3792, 0.9669], ["O", 0.099, 0.0281, 0.8281], ["O", 0.8516, 0.6603, 0.4893], ["O", 0.0121, 0.1059, 0.6878], ["Si", 0.5796, 0.2202, 0.7437], ["O", 0.42, 0.3856, 0.8832], ["O", 0.3509, 0.3357, 0.6795], ["O", 0.1656, 0.9795, 0.5322], ["O", 0.6304, 0.6241, 0.9864], ["O", 0.5597, 0.796, 0.7255], ["O", 0.5828, 0.1468, 0.5687], ["O", 0.3937, 0.9683, 0.6433], ["O", 0.3211, 0.8715, 0.4892], ["O", 0.7147, 0.5431, 0.5383], ["Si", 0.0868, 0.7686, 0.7908], ["Si", 0.6792, 0.1928, 0.9212], ["O", 0.2179, 0.5054, 0.7109], ["O", 0.511, 0.3, 0.6185], ["O", 0.9382, 0.5143, 0.6118], ["O", 0.8369, 0.8993, 0.4771], ["O", 0.4978, 0.7406, 0.9408], ["O", 0.6002, 0.0469, 0.6486], ["O", 0.6156, 0.3378, 0.7667], ["O", 0.87, 0.3825, 0.9848], ["O", 0.7653, 0.1893, 0.6317], ["Si", 0.0746, 0.2793, 0.9148], ["O", 0.2714, 0.4863, 0.8469], ["Si", 0.3321, 0.2258, 0.7753], ["O", 0.4654, 0.4654, 0.8049], ["O", 0.7215, 0.9972, 0.5399], ["O", 0.0453, 0.4754, 0.756], ["Si", 0.212, 0.8537, 0.5212], ["O", 0.0292, 0.5822, 0.6832], ["O", 0.7771, 0.9306, 0.7666], ["O", 0.0993, 0.383, 0.5884], ["O", 0.0519, 0.1883, 0.8792], ["O", 0.9635, 0.8311, 0.7932], ["O", 0.2304, 0.0637, 0.8924], ["O", 0.2666, 0.3274, 0.753], ["O", 0.8895, 0.3164, 0.5743], ["Si", 0.6897, 0.1336, 0.6678], ["Si", 0.0469, 0.903, 0.9421], ["Si", 0.4959, 0.5648, 0.6832], ["O", 0.0604, 0.2021, 0.7793], ["Si", 0.7825, 0.5891, 0.8902], ["O", 0.9788, 0.3792, 0.9134], ["O", 0.8547, 0.1315, 0.7743], ["O", 0.6399, 0.1117, 0.7649], ["Si", 0.7058, 0.414, 0.5212], ["Si", 0.946, 0.9605, 0.5947], ["O", 0.5458, 0.5243, 0.921], ["O", 0.6433, 0.5657, 0.7751], ["Si", 0.9332, 0.2396, 0.7676], ["O", 0.2414, 0.8033, 0.6449], ["Si", 0.2284, 0.4771, 0.8936], ["O", 0.7235, 0.7779, 0.5346], ["O", 0.0105, 0.4887, 0.8368], ["Si", 0.1743, 0.6678, 0.937], ["O", 0.6128, 0.3866, 0.4862], ["O", 0.571, 0.828, 0.6462], ["O", 0.1885, 0.3529, 0.9054], ["O", 0.2493, 0.384, 0.5267], ["Si", 0.7463, 0.6104, 0.8023], ["O", 0.1213, 0.5799, 0.8972], ["O", 0.803, 0.2521, 0.924], ["O", 0.2347, 0.7994, 0.5659], ["O", 0.0661, 0.9017, 0.6078], ["Si", 0.1569, 0.1114, 0.5191], ["Si", 0.4946, 0.3976, 0.9237], ["O", 0.2047, 0.8402, 0.7962], ["Si", 0.7291, 0.6559, 0.5112], ["O", 0.8526, 0.9282, 0.6296], ["Si", 0.2952, 0.908, 0.6696], ["Si", 0.858, 0.3724, 0.9354], ["O", 0.5311, 0.0288, 0.5028], ["O", 0.1898, 0.9892, 0.6804], ["O", 0.0842, 0.6971, 0.8334]]}, "definitions": "The barrier for holes is the channel's valence edge less the insulator's, and that for electrons is the insulator's conduction edge less the channel's. By our own rule, the glass's valence edge passes over one filled level for every 20 anions, which in oxides usually puts it 0.2 to 0.7 eV under the highest, and with nitrogen can put it further. Its conduction edge passes over up to as many empty levels that are spread over fewer than ten atoms.", "run_times": ["r²SCAN and HSE06 on the channel's crystal in our DFT code (8 atoms): 28 s on 16 vCPUs (AMD EPYC).", "melt, quench and vibrations of the glass with PET-MAD, 6 runs (117 atoms): 2,438 to 2,602 s each on 4 vCPUs (AMD EPYC).", "r²SCAN relaxation of the glass in our DFT code, 6 runs (117 atoms): 114 to 294 s each on 16 vCPUs (AMD EPYC, Intel Xeon).", "levels of the glass in our DFT code, once with HSE06 and twice with dielectric-dependent PBE0, 6 runs (117 atoms): 205 to 374 s each on 16 vCPUs (AMD EPYC, Intel Xeon).", "melt and quench of the insulator on the channel with PET-MAD, 10 runs (259 atoms): 637 to 1,427 s each on 16 vCPUs (AMD EPYC, Intel Xeon).", "r²SCAN relaxation of the stack in our DFT code, 10 runs (259 atoms): 169 to 756 s each on 16 vCPUs (AMD EPYC, Intel Xeon)."]}